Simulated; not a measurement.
{"formula": "Ti6IrGa5", "space_group": "Immm", "property": "Bader charges", "method": {"name": "r²SCAN, with Bader's analysis of the density", "program": "our DFT code", "known_error": "In our tests on over 100 crystals, our DFT code's and VASP's mean charges of an element differed by 0.01 e in the median, and by about 0.3 e at most, in perchlorates, where our DFT code's match a calculation with all the electrons."}, "notes": ["Sites are numbered by element in the order of the structure's list, and are given only where an element's atoms differ by 0.05 e or more.", "A Bader charge is not an oxidation state: in a salt it's usually smaller, and in an alloy it also counts how the atoms share the space.", "Our own script averages the atoms' charges, and gives any maximum of the density on a bond between two like atoms of a non-metal or metalloid to those atoms.", "Electrons between the atoms, as in an electride, count as an atom's unless the density has a maximum there.", "The values leave out spin–orbit coupling."], "caution": "The crystal's structure or ground state is in some doubt; see the notes after the results.", "structure": {"cell": {"a": 3.934, "b": 7.85, "c": 11.885}, "sites": [["Ti", "4g", 0, 0.2436, 0], ["Ti", "8l", 0, 0.2537, 0.3333], ["Ir", "2b", 0, 0.5, 0.5], ["Ga", "2c", 0.5, 0.5, 0], ["Ga", "4i", 0, 0, 0.1635], ["Ga", "4j", 0.5, 0, 0.3377]], "relaxed_in": "r²SCAN", "starting_structure": "a calculated one from the Alexandria database"}, "values": {"mean_charges_e": {"Ti": 1.06, "Ir": -2.06, "Ga": -0.86}, "charges_of_unlike_sites_e": {"Ti1": 1.13, "Ti2": 1.02, "Ga1": -0.94, "Ga2": -0.71, "Ga3": -0.97}, "mean_basin_volumes_Å3": {"Ti": 11.3, "Ir": 23.7, "Ga": 18.4}}, "ground_state": {"method": "r²SCAN", "program": "our DFT code", "energy_above_hull_meV_per_atom": 15, "magnetic_order": "antiferromagnetic", "kind_of_order_is_decided_in_this_method": false}, "notes_on_the_results": {"notes": ["The remaining notes are on the crystal's structure and ground state.", "The magnetic order is undecided, since the lowest states are too close to rank with confidence. Only some starts reach its moments, and DFT often gives such a metal moments that the real one lacks, so this one's may not be real."]}, "run_times": {"this_property": ["Our DFT code, r²SCAN single point with Bader charges (24 atoms, 320 k-points, spin-polarised): 2.7 min on 16 vCPUs (AMD EPYC)."]}}